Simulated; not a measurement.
{"formula": "CaIrSn2", "space_group": "Cmcm", "property": "phonon-limited electrical resistivity", "method": {"name": "Harmonic phonons and their coupling to the electrons by linear response in PBEsol, with spin–orbit coupling, and then the Boltzmann equation, whose result our own script scales to the converged plasma energy", "program": "dft", "known_error": "In our tests on 16 heavy metals it gave 0.6 to 1.3 times the measured resistivities, and typically 0.85 times."}, "notes": ["The mesh of phonons stands for a supercell 13 Å wide. The electrons' smearing of 0.4 eV, with which the phonons were calculated, can hide a weak charge-density wave. For the sums over the Fermi surface, the phonons and their coupling were interpolated onto a much denser mesh.", "The resistivity that is given without an axis is the inverse of the conductivity's mean over directions, the mean free path is a mean too, and the plasma energy a root mean square.", "In our tests on 19 superconductors, which were without spin–orbit coupling, λ in PBEsol missed the value inferred from experiment by a factor of 1.4 on average.", "It's in PBEsol since we don't run r²SCAN's linear response with spin–orbit coupling."], "caution": "Some of these results are doubtful; see the notes after them.", "structure": {"cell": {"a": 4.328, "b": 10.851, "c": 7.579}, "sites": [["Ca", "4c", 0, 0.0676, 0.25], ["Ir", "4c", 0, 0.7884, 0.25], ["Sn", "8f", 0, 0.3549, 0.0469]], "relaxed_in": "r²SCAN", "starting_structure": "a calculated one from the Materials Project"}, "values": {"resistivity_300K_microohm_cm": 27, "resistivity_by_axis_300K_microohm_cm": {"a": 19, "b": 41, "c": 32}, "resistivity_rise_300K_percent_per_K": 0.35, "resistivity_77K_microohm_cm": 5.0, "resistivity_of_8nm_wire_along_best_of_three_axes_300K_microohm_cm": 33, "current_weighted_mean_free_path_300K_nm": 8.3, "drude_lifetime_300K_fs": 13, "electronic_thermal_conductivity_by_wiedemann_franz_300K_W_per_m_K": 27, "plasma_energy_eV": 3.6, "plasma_energy_by_axis_eV": {"a": 4.4, "b": 3.1, "c": 3.3}, "root_mean_square_fermi_speed_1e6_m_per_s": 0.52, "states_of_both_spins_at_fermi_level_per_eV_per_atom": 0.4, "electron_phonon_coupling_lambda": 0.32, "transport_electron_phonon_coupling": 0.32, "phonon_energy_below_which_half_of_the_transport_coupling_lies_meV": 14, "phonon_energy_below_which_half_of_the_resistivity_at_77K_lies_meV": 12}, "ground_state": {"method": "r²SCAN", "program": "dft", "energy_above_hull_meV_per_atom": 0, "magnetic_order": "none"}, "notes_on_the_results": {"notes": ["The values aren't for the structure given, but for the one to which it relaxes again in PBEsol without spin–orbit coupling, where its volume is 2.1% smaller.", "The density of states is averaged over much less than 0.1 eV, and a mean over that range differs from it.", "In μΩ cm, the resistivity is 1207 times the transport coupling, λ_tr, over the square of the plasma energy in eV, times 0.97 for how fully 300 K excites the phonons, and times 0.98 for the rest: the current favours the states that scatter least, and the bands change within kT of the Fermi level. The rise with temperature and the value at 77 K are by Ziman's formula, which at 77 K lay 10 to 80% above the full Boltzmann equation in our tests.", "The wire is a square one along a, the best of three directions at right angles, whose walls scatter every electron diffusely. Wires in other directions may differ: in our two tests on cubic metals, they gave up to 7% more in NiAl, and about twice as much in ReO₃.", "The mean free path isn't scaled to the converged plasma energy, and its convergence with the mesh for the Fermi surface wasn't checked. With an eighth of the points on the mesh for the Fermi surface, the resistivity comes out within 1%, and the wire's differs by under 1%. The full mesh's density of states is within 3% of the converged one. The phonons' own mesh wasn't refined. At q = (0, 0, 0.5), q = (0, 1, 0.5) and q = (0.5, 0.5, 0) in the reciprocal axes of the cell that is given, where a distortion would double the primitive cell, the phonons are merely interpolated, so an instability there could be missed."]}, "run_times": {"this_property": ["PBEsol single point, 2 runs (8 atoms): 7 s (72 k-points) and 15 s (540 k-points) on 4 vCPUs (AMD EPYC).", "PBEsol relaxation (8 atoms, 240 k-points, 8 steps): 23 s on 4 vCPUs (AMD EPYC).", "PBEsol+SOC DFPT electron–phonon coupling with its ground state, Boltzmann resistivity and Eliashberg equations (8 atoms, 324 k-points, 12-point q-mesh, 6,144-point fine k- and q-mesh): 3.5 h on 60 vCPUs (Intel Xeon).", "Together these used 211 vCPU-hours."]}}